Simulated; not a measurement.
{"formula": "Sc3CoSn2", "space_group": "Pnma", "property": "electric field gradients and quadrupole couplings", "method": {"name": "r²SCAN", "program": "dft", "known_error": "In our tests on 74 crystals, none a known magnet or with a U, 83 quadrupole couplings lay typically 10% from the measured ones, but small ones can be far off, and in four salts with nearly degenerate d orbitals Fe's Mössbauer splittings were mostly 1.6 to 3 times too large."}, "notes": ["The gradients are for atoms at rest. Vzz is the tensor's principal value of largest size. A coupling is the size of eQVzz/h, for the isotope's tabulated quadrupole moment Q (Stone, IAEA, INDC(NDS)-0833, 2021). A site's number counts its element's sites in the structure's order.", "Spin–orbit coupling is left out, which can move the gradients at and beside Sn. In our tests it moved some heavy elements' by next to nothing, and Bi's in Bi₂Se₃ by over half.", "The gradients are those of the magnetic state, whose order, uneven filling of the orbitals or slight distortion can give a site a gradient or an asymmetry that the structure's symmetry forbids. Where it makes a site's atoms differ, the largest is given. An NQR line leaves out the hyperfine field of that order, which would split it.", "The remaining notes are on the crystal's structure and ground state.", "r²SCAN puts the magnetic metals Cr, Fe and Co too low in energy beside many of their compounds, so one that has been made can seem unstable, most of all where that element is among its competing phases.", "r²SCAN can give a metal moments that are too large, or that the real one lacks, and can choose the wrong order."], "caution": "Some of these results are doubtful; see the notes after them.", "values": {"sites": {"Sc1": {"Vzz_1e21_V_per_m2": -1.68, "asymmetry": 0.33, "Vzz_axis": "towards a neighbouring Co", "isotope": "45Sc", "quadrupole_coupling_size_MHz": 8.95, "highest_NQR_line_MHz": 1.9}, "Sc2": {"Vzz_1e21_V_per_m2": 1.48, "asymmetry": 0.86, "Vzz_axis": "at 88° to its shortest bond (to Co)", "isotope": "45Sc", "quadrupole_coupling_size_MHz": 7.89, "highest_NQR_line_MHz": 1.56}, "Sc3": {"Vzz_1e21_V_per_m2": 1.74, "asymmetry": 0.34, "Vzz_axis": "at 50° to its shortest bond (to Co)", "isotope": "45Sc", "quadrupole_coupling_size_MHz": 9.26, "highest_NQR_line_MHz": 1.96}, "Co": {"Vzz_1e21_V_per_m2": 8.33, "asymmetry": 0.2, "isotope": "59Co", "quadrupole_coupling_size_MHz": 84.6, "highest_NQR_line_MHz": 18.1}, "Sn1": {"Vzz_1e21_V_per_m2": 8.93, "asymmetry": 0.07}, "Sn2": {"Vzz_1e21_V_per_m2": 7.82, "asymmetry": 0.24}}}, "structure": {"cell": {"a": 11.463, "b": 4.366, "c": 10.126}, "sites": [["Sc", "4c", 0.0536, 0.25, 0.1425], ["Sc", "4c", 0.2405, 0.25, 0.803], ["Sc", "4c", 0.3544, 0.25, 0.0737], ["Co", "4c", 0.119, 0.25, 0.391], ["Sn", "4c", 0.0011, 0.25, 0.667], ["Sn", "4c", 0.3223, 0.25, 0.5031]], "relaxed_in": "r²SCAN", "starting_structure": "a guess, made by putting other elements into a known structure and scaling its cell"}, "ground_state": {"method": "r²SCAN", "program": "dft", "energy_above_hull_meV_per_atom": 55, "magnetic_order": "antiferromagnetic", "kind_of_order_is_decided_in_this_method": false}, "notes_on_the_results": {"notes": ["At Co, Sn1 and Sn2, a coarser mesh of k-points may change the gradient by up to a quarter, or by 0.04 × 10²¹ V/m² where it is small.", "Where the asymmetry is near 1, Vzz's sign and axis say little.", "The remaining notes are on the crystal's structure and ground state.", "The magnetic order is undecided, since the lowest states are too close to rank with confidence."]}, "run_times": {"this_property": ["r²SCAN single point with electric field gradients, 2 runs (24 atoms, spin-polarised): 6.2 min (192 k-points) and 12 min (400 k-points) on 16 vCPUs (Intel Xeon)."]}}